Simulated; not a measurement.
{"formula": "NaAgNpSe3", "space_group": "Cmcm", "property": "magnetic ground state among collinear orders", "method": {"name": "r²SCAN+rVV10", "program": "dft", "known_error": "On compounds of Ce, Yb and the actinides in our tests, it told rightly whether a magnet has a net moment or is an antiferromagnet in 29 of 41, and gave moments to 30 of 43 that have no magnetic order."}, "notes": ["The moments are spins alone, and a site's is that within a sphere whose radius is about 0.4 of its atom's shortest bond.", "A label such as Se1 counts that element's sites, in the structure's order.", "The values with spin–orbit coupling rest on a further run, with no atom moved and the spins started along c. All the others leave it out. A small change in an actinide's spin doesn't show that the coupling matters little.", "A partly filled 5f shell has several states in r²SCAN, and a calculation can end in one that is up to 0.1 eV per atom above the lowest, with another gap and another ranking of the magnetic orders.", "The moments on neptunium are the spins alone, without the orbital moment, which opposes the spin and is usually as large or larger. The real moments on neptunium, and their order, may be quite different, or they may vanish.", "The fillings of the 5f orbitals in these states weren't compared, so some of the difference between them may not be a coupling of the spins.", "r²SCAN puts the filled 5f levels of neptunium too high and the empty ones too low, so the real gap may be much wider than r²SCAN's."], "caution": "Some of these results are doubtful; see the notes after them.", "structure": {"cell": {"a": 4.151, "b": 13.431, "c": 10.751}, "sites": [["Na", "4c", 0, 0.2484, 0.25], ["Ag", "4c", 0, 0.5347, 0.25], ["Np", "4a", 0, 0, 0], ["Se", "4c", 0, 0.9146, 0.25], ["Se", "8f", 0, 0.3603, 0.5507]], "relaxed_in": "r²SCAN+rVV10", "starting_structure": "a calculated one from the Open Quantum Materials Database"}, "values": {"magnetic_order": "antiferromagnetic", "kind_of_order_is_decided_in_this_method": true, "net_moment_μB_per_formula_unit": 0.0, "site_moments_μB": {"Np": [3.1, -3.1], "Se1": [0.06, -0.06]}, "with_spin_orbit": {"sizes_of_spin_moments_μB": {"Np": 2.93}}, "without_it_on_the_same_k_points": {"sizes_of_spin_moments_μB": {"Np": 3.1}}, "list_of_orders": [{"order": "the ground state's order (spins opposed in all of the Np–Np pairs at 4.15 Å, none at 5.39 Å and half at 7.00 Å)", "energy_meV_per_magnetic_atom": -142}, {"order": "spins opposed in all of the Np–Np pairs at 4.15 Å, half at 5.39 Å and half at 7.00 Å", "energy_meV_per_magnetic_atom": -140}, {"order": "spins opposed in all of the Np–Np pairs at 4.15 Å, all at 5.39 Å and half at 7.00 Å", "energy_meV_per_magnetic_atom": -138}, {"order": "spins opposed in none of the Np–Np pairs at 4.15 Å, none at 5.39 Å and all at 7.00 Å", "energy_meV_per_magnetic_atom": -4.4}, {"order": "parallel spins", "energy_meV_per_magnetic_atom": 0}]}, "ground_state": {"method": "r²SCAN+rVV10", "program": "dft", "energy_above_hull_meV_per_atom": 18}, "notes_on_the_results": {"notes": ["By their coarse meshes of k-points, the list's energies can be several meV off.", "Spins are opposed in all of the Np–Np pairs at 4.15 Å and in none at 5.38 Å. The spins form alternating (110) layers, 4.0 Å apart.", "This is the lowest state found from nine collinear starts. The list's distances and energies, per Np, are from rougher runs with fewer k-points, on the structure relaxed from parallel spins. With the two compared states relaxed and with the full k-points, this state lies 143 meV per Np below parallel spins. The list leaves out further states, from +0.9 up. In the list, the states at −4.4 and 0 are metals."]}}